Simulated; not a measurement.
{"title": "AsH₃(g) → AsH₂* + H*, at the two atoms of one dimer (bare Si and bare Ge) on Si₀.₅Ge₀.₅(001)-2×1, strained to the lattice of Si (−2.0%)", "sort": "dissociative adsorption", "process": "epitaxy on Si₀.₅Ge₀.₅ from the vapour, or its doping, pretreatment or contamination", "equation": "AsH₃(g) → AsH₂* + H*", "surface": "Si₀.₅Ge₀.₅(001)-2×1, strained to the lattice of Si (−2.0%): rows of dimers, eight to a cell. It is clean. The site is the two atoms of one dimer (Si and Ge), which are bare. In the equation, * marks a group on the surface.", "molecules": ["arsine"], "series": [{"series": "dissociative adsorption, as the crystal changes (reaction: AsH₃(g) → AsH₂* + H*; face: (001)-2×1; cover of the other sites: none; strain: that of growth on Si; at the two atoms of one dimer (bare Si and bare Ge))", "what_changes": "the crystal", "here": "Si₀.₅Ge₀.₅"}, {"series": "dissociative adsorption, as the site's atoms change (reaction: AsH₃(g) → AsH₂* + H*; crystal: Si₀.₅Ge₀.₅; face: (001)-2×1; cover of the other sites: none; site: the two atoms of one dimer; strain: that of growth on Si)", "what_changes": "the site's atoms", "here": "at the two atoms of one dimer (bare Si and bare Ge)"}, {"series": "dissociative adsorption, as the reaction changes (crystal: Si₀.₅Ge₀.₅; face: (001)-2×1; cover of the other sites: none; strain: that of growth on Si; at the two atoms of one dimer (bare Si and bare Ge))", "what_changes": "the reaction", "here": "AsH₃(g) → AsH₂* + H*"}], "method": {"slab": "The slab has 7 atomic layers, and was built, before its strain, at the weighted mean of the r²SCAN+rVV10 lattice constants of Si and Ge. Its atoms are in one fixed random arrangement, apart from the site's, and other arrangements would give other values. Its lowest two layers are held, as is the underside's ending of H. The top's reconstruction and cover were chosen, and weren't tested against others. For this record DFT relaxed all but the 64 held atoms of the slab's 144 (Ge₅₆Si₅₆H₃₂), in a periodic cell of 15.37 by 15.37 Å at 90° (2.36 nm²) that is 25 Å high.", "dft": "Plane-wave PAW DFT in our DFT code, with a cutoff of 510 eV (around which the plane waves fade out), the single k-point (0.25, 0.25), Gaussian smearing of 0.02 eV and a dipole correction. Each gas is one molecule in a box, at the same cutoff. Structures were converged on r²SCAN+rVV10's own forces, to 0.03 eV/Å unless a doubt says otherwise, by our optimiser, in which a learned potential only chooses the next point. Each energy is then a single point with a search for lower electronic states, magnetic ones included. The values in HSE06-D3(BJ), rev-vdW-DF2 and RPBE are such single points on r²SCAN+rVV10's structures, and not those methods' own minima or saddles. RPBE has no dispersion term, so can put a state that dispersion binds, as it does a large adsorbed molecule, far too high.", "search": "Paths were searched with the potential PET-MAD (PET-MAD-S 1.6, learned from r²SCAN without spin), with D3(BJ) added. From 2 choices of reacting atoms it relaxed 215 poses with the bonds half made, tried to climb from 27 of them to saddles, and drove the bonds from 36 other starts, and found 28 paths, repeats included. The choices were of these sorts: AsH₂ goes to the Si atom and H to the Ge atom; AsH₂ goes to the Ge atom and H to the Si atom. Some of those tries were on this slab with its other bare atoms of group IV capped by H, since the potential can let them catch the fragments. A saddle from there was only a first guess on the bare slab. 5 of the lowest paths were then tried in DFT. The record gives one that runs downhill from the gas if there is one, and otherwise the lowest, preferring those without side reactions. Each saddle has a negative curvature in DFT, and was followed down on both sides. A lower path, or another reaction altogether, may exist. Any barrier between the gas and the path's start wasn't searched for in DFT.", "zero_point_terms": "They are harmonic, from the vibrations of 10 atoms at and around the reacting bonds, with all the others held. Each is for r²SCAN+rVV10's own states, and needn't suit a method whose value is between others.", "warnings": "The optimiser's points go through the program's interface for dynamics, which can warn of a trajectory's energy whenever the search jumps to an unrelated structure. A real change of electronic state at a given structure shows against its single point, and is then listed as a doubt."}, "known_errors": ["This sort of step missed our check against measurements. Against 3 measured activation energies of hydrides' and HCl's sticking on Si(001) and Ge(001), with zero-point terms added and the lowest of our mechanisms for each, r²SCAN+rVV10 was off by 0.33 eV on average (98% of their mean size), and too low in each. On the same structures the error was 0.26 eV (77%) in HSE06-D3(BJ), 0.21 eV (62%) in rev-vdW-DF2, 0.19 eV (57%) in RPBE. An apparent activation energy of sticking is only a rough measure of the saddle's energy from the gas.", "In 94 random steps of this kind, a second search with two to four times the tries found a path more than 0.1 eV lower, or one with no barrier, in 6, where barriers averaged 1.0 eV. Six slower ones hadn't ended, and neither search can find a mechanism that wasn't among its routes.", "On our structures, mostly of non-metals, VASP's single points repeated 133 of r²SCAN+rVV10's barriers to 0.008 eV on average (1% of their mean size), and 159 reaction energies to 0.012 eV (1%). A finer k-mesh moved such values by under 0.01 eV on average (under 1%), and by 0.17 eV at most.", "Energies are electronic ones, extrapolated to no smearing, with no zero-point, thermal or entropy terms and no spin–orbit coupling. They hold for this slab and coverage, and the slab's size wasn't varied for this case."], "doubts": ["Some of these results are doubtful; see the notes after them."], "reacting_bonds": {"site_and_mechanism": "AsH₂ goes to the Si atom and H to the Ge atom", "bonds_to_form": ["As145–Si11", "H146–Ge12"], "bonds_to_break": ["As145–H146"]}, "outcome": "One saddle was found on the path.", "values": [{"quantity": "barrier", "definition": "The energy of the saddle less that of the path's start.", "eV": {"r²SCAN+rVV10": 0.68, "HSE06-D3(BJ)": 0.79, "rev-vdW-DF2": 0.69, "RPBE": 0.7}, "agreement": "The slab's 3 methods with dispersion span 0.11 eV, or 16% of r²SCAN+rVV10's value.", "zero_point_term_to_add_eV": {"r²SCAN+rVV10": -0.09}}, {"quantity": "saddle's energy from the gas", "definition": "The energy of the saddle less that of the reactants apart. It's negative where the saddle lies below the gas's level.", "eV": {"r²SCAN+rVV10": -0.29, "HSE06-D3(BJ)": -0.35, "rev-vdW-DF2": -0.08, "RPBE": 0.34}, "agreement": "The slab's 3 methods with dispersion agree on the sign, and span 0.27 eV, or 93% of r²SCAN+rVV10's value. RPBE, without dispersion, has the opposite sign to r²SCAN+rVV10.", "zero_point_term_to_add_eV": {"r²SCAN+rVV10": -0.02}}, {"quantity": "reverse barrier", "definition": "The energy of the saddle less that of the path's end.", "eV": {"r²SCAN+rVV10": 1.7, "HSE06-D3(BJ)": 1.72, "rev-vdW-DF2": 1.56, "RPBE": 1.58}, "agreement": "The slab's 3 methods with dispersion span 0.16 eV, or 9% of r²SCAN+rVV10's value.", "zero_point_term_to_add_eV": {"r²SCAN+rVV10": -0.07}}, {"quantity": "adsorption energy", "definition": "The energy of the path's start less that of the reactants apart. It's negative where the gas binds. In that state Si11–As145 formed already, though none of the step's bonds has parted. Only places near the reacting sites were searched.", "eV": {"r²SCAN+rVV10": -0.98, "HSE06-D3(BJ)": -1.14, "rev-vdW-DF2": -0.78, "RPBE": -0.36}, "agreement": "The slab's 3 methods with dispersion agree on the sign, and span 0.36 eV, or 37% of r²SCAN+rVV10's value. RPBE, without dispersion, has the same sign as r²SCAN+rVV10.", "zero_point_term_to_add_eV": {"r²SCAN+rVV10": 0.08}}, {"quantity": "reaction energy", "definition": "The energy of the path's end less that of the reactants apart. It's negative where the step releases energy. The product is the minimum in which this path ends, and may not be the lowest.", "eV": {"r²SCAN+rVV10": -1.99, "HSE06-D3(BJ)": -2.07, "rev-vdW-DF2": -1.64, "RPBE": -1.24}, "agreement": "The slab's 3 methods with dispersion agree on the sign, and span 0.43 eV, or 22% of r²SCAN+rVV10's value. RPBE, without dispersion, has the same sign as r²SCAN+rVV10.", "zero_point_term_to_add_eV": {"r²SCAN+rVV10": 0.05}}, {"quantity": "reaction energy to the lowest product found", "definition": "The same equation's energy, to the lowest product of a separate search over sites and conformers, which a learned potential proposed and DFT relaxed. No path to that product was calculated. This case's series take this value. Its route or site, before it relaxed: AsH₂ goes to the Ge atom and H to the Si atom. In it Si11 is bonded to H146, Si27, Ge23 and Ge12; Ge12 is bonded to Ge24, Ge28, Si11 and As145; As145 is bonded to H147, H148 and Ge12; H146 is bonded to Si11.", "eV": {"r²SCAN+rVV10": -2.08, "HSE06-D3(BJ)": -2.14, "rev-vdW-DF2": -1.75, "RPBE": -1.36}, "agreement": "The slab's 3 methods with dispersion agree on the sign, and span 0.39 eV, or 19% of r²SCAN+rVV10's value. RPBE, without dispersion, has the same sign as r²SCAN+rVV10."}], "rate_constants": {"about": "log₁₀ of rates in s⁻¹ over one saddle at one site, by harmonic transition-state theory. Each takes its method's energies, and r²SCAN+rVV10's quantum vibrations of the atoms that the zero-point terms cover, with those under 50 cm⁻¹ raised to that. The spread is that of the methods with dispersion. It isn't the whole error, since tunnelling, other paths, anharmonic motion and the other atoms' entropy are left out. None is given where a barrier is too low for the theory, or from a molecule that the method binds by under 3kT. They haven't been checked against measurements, and aren't rates of growth or etching.", "tables": [{"of": "From the gas over the saddle. It's for a free site and an ideal gas at 1 Torr, and holds while adsorbed molecules mostly desorb again. None is given where they would mostly fill the site.", "rates": [{"celsius": 400, "log10_per_second": {"r²SCAN+rVV10": 4.1, "HSE06-D3(BJ)": 4.6, "rev-vdW-DF2": 2.6, "RPBE": -0.6}, "spread_in_decades": 2.0}, {"celsius": 600, "log10_per_second": {"r²SCAN+rVV10": 3.8, "HSE06-D3(BJ)": 4.1, "rev-vdW-DF2": 2.6, "RPBE": 0.1}, "spread_in_decades": 1.5}, {"celsius": 800, "log10_per_second": {"r²SCAN+rVV10": 3.6, "HSE06-D3(BJ)": 3.9, "rev-vdW-DF2": 2.6, "RPBE": 0.6}, "spread_in_decades": 1.3}, {"celsius": 1000, "log10_per_second": {"r²SCAN+rVV10": 3.5, "HSE06-D3(BJ)": 3.7, "rev-vdW-DF2": 2.6, "RPBE": 1.0}, "spread_in_decades": 1.1}]}, {"of": "From the path's start over the saddle. The molecule can desorb instead, so this doesn't rank gases by how readily they react.", "rates": [{"celsius": 400, "log10_per_second": {"r²SCAN+rVV10": 7.8, "HSE06-D3(BJ)": 7.1, "rev-vdW-DF2": 7.8, "RPBE": 7.8}, "spread_in_decades": 0.7}, {"celsius": 600, "log10_per_second": {"r²SCAN+rVV10": 8.9, "HSE06-D3(BJ)": 8.3, "rev-vdW-DF2": 8.8, "RPBE": 8.8}, "spread_in_decades": 0.6}, {"celsius": 800, "log10_per_second": {"r²SCAN+rVV10": 9.6, "HSE06-D3(BJ)": 9.1, "rev-vdW-DF2": 9.5, "RPBE": 9.5}, "spread_in_decades": 0.5}, {"celsius": 1000, "log10_per_second": {"r²SCAN+rVV10": 10.0, "HSE06-D3(BJ)": 9.6, "rev-vdW-DF2": 10.0, "RPBE": null}, "spread_in_decades": 0.4}]}, {"of": "Backwards from the path's end over the saddle.", "rates": [{"celsius": 400, "log10_per_second": {"r²SCAN+rVV10": 0.6, "HSE06-D3(BJ)": 0.4, "rev-vdW-DF2": 1.7, "RPBE": 1.5}, "spread_in_decades": 1.3}, {"celsius": 600, "log10_per_second": {"r²SCAN+rVV10": 3.4, "HSE06-D3(BJ)": 3.3, "rev-vdW-DF2": 4.3, "RPBE": 4.2}, "spread_in_decades": 1.0}, {"celsius": 800, "log10_per_second": {"r²SCAN+rVV10": 5.2, "HSE06-D3(BJ)": 5.1, "rev-vdW-DF2": 5.9, "RPBE": 5.8}, "spread_in_decades": 0.8}, {"celsius": 1000, "log10_per_second": {"r²SCAN+rVV10": 6.5, "HSE06-D3(BJ)": 6.4, "rev-vdW-DF2": 7.0, "RPBE": 7.0}, "spread_in_decades": 0.6}]}]}, "notes": ["Some of this surface's bare mixed dimers have Si up, as a row's tilts were started alternating. ", "HSE06-D3(BJ)'s values are less sure, since the program warned of the surface before the step, the path's start, the saddle and the path's end (dispersion reference change)."], "states": {"about": "All of these are r²SCAN+rVV10's, unless a key names another method. An atom's number is its place in the cell, and a bonded neighbour is any atom within about 1.3 times the sum of the covalent radii, which at a saddle can be a mere contact. Energies count from the surface before the step, with any arriving gas far away. An imaginary wavenumber is from DFT's curvature along a direction that the optimiser's model gave, so its size is a lower limit. Stiff vibrations are the harmonic ones above 1300 cm⁻¹, of the atoms around the reacting bonds alone. Bader's charges are left out where their basins were doubtful, and on a slab with covalent bonds between like atoms, where their signs can mislead. Löwdin's are on another scale, and are too positive by the electrons that their orbitals miss, as their mean shows. A slab's gap and edges are those of the whole thin slab at its k-points, surface states and underside included, so they aren't the material's own. Those points omit Γ, so they can overstate even the slab's gap, and serve only to compare states. Where a molecule has no bound empty level, its LUMO is a state of its box. The dipole is the whole cell's, and is positive where its positive end is on top.", "in_order": [{"state": "the surface before the step", "is": "a minimum", "bonded_neighbours_Å": {"Si11": "Si27 2.33, Ge23 2.35, Ge12 2.45", "Ge12": "Si11 2.45, Ge24 2.50, Ge28 2.50"}, "loewdin_charges_e": {"Si11": 0.27, "Ge12": -0.1, "mean of all atoms": 0.04}, "gap_eV": {"r²SCAN+rVV10": 0.8, "HSE06-D3(BJ)": 1.18}, "band_edges_from_the_vacuum_eV": {"r²SCAN+rVV10": {"highest_filled": -5.23, "lowest_empty": -4.44}, "HSE06-D3(BJ)": {"highest_filled": -5.37, "lowest_empty": -4.19}}, "dipole_e_Å": -0.18}, {"state": "the arriving gas", "is": "a molecule of AsH₃", "lengths_Å": {"As145–H146": 1.52}, "stiff_vibrations_per_cm": [2189, 2204, 2204], "bonded_neighbours_Å": {"As145": "H148 1.52, H147 1.52, H146 1.52", "H146": "As145 1.52"}, "loewdin_charges_e": {"As145": 0.09, "H146": 0.03, "mean of all atoms": 0.04}, "homo_lumo_gap_eV": {"r²SCAN+rVV10": 6.79, "HSE06-D3(BJ)": 6.85}}, {"state": "the path's start", "is": "a minimum", "energy_eV": -0.98, "lengths_Å": {"As145–Si11": 2.42, "H146–Ge12": 4.19, "As145–H146": 1.5}, "stiff_vibrations_per_cm": [2237, 2262, 2270], "bonded_neighbours_Å": {"Si11": "Si27 2.35, Ge23 2.39, Ge12 2.51, As145 2.42", "Ge12": "Ge24 2.50, Ge28 2.50, Si11 2.51", "As145": "H146 1.50, H148 1.50, H147 1.50, Si11 2.42", "H146": "As145 1.50"}, "loewdin_charges_e": {"Si11": 0.13, "Ge12": -0.14, "As145": 0.44, "H146": 0.07, "mean of all atoms": 0.04}, "gap_eV": {"r²SCAN+rVV10": 0.78, "HSE06-D3(BJ)": 1.16}, "dipole_e_Å": 0.32}, {"state": "the saddle", "is": "a saddle", "energy_eV": -0.29, "lengths_Å": {"As145–Si11": 2.39, "H146–Ge12": 2.03, "As145–H146": 1.69}, "angles_deg": {"H146–As145–Si11": 85, "As145–H146–Ge12": 116}, "imaginary_wavenumber_per_cm": 846, "stiff_vibrations_per_cm": [1310, 2117, 2240], "bonded_neighbours_Å": {"Si11": "Si27 2.33, Ge23 2.38, Ge12 2.48, As145 2.39", "Ge12": "Ge24 2.46, Ge28 2.46, Si11 2.48", "As145": "H148 1.50, H147 1.52, H146 1.69, Si11 2.39", "H146": "As145 1.69"}, "loewdin_charges_e": {"Si11": 0.1, "Ge12": -0.12, "As145": 0.28, "H146": 0.06, "mean of all atoms": 0.03}, "gap_eV": {"r²SCAN+rVV10": 0.79, "HSE06-D3(BJ)": 1.17}, "dipole_e_Å": 0.2}, {"state": "the path's end", "is": "a minimum", "energy_eV": -1.99, "lengths_Å": {"As145–Si11": 2.38, "H146–Ge12": 1.54, "As145–H146": 3.97}, "stiff_vibrations_per_cm": [2067, 2139, 2152], "bonded_neighbours_Å": {"Si11": "Si27 2.35, As145 2.38, Ge23 2.39, Ge12 2.43", "Ge12": "H146 1.54, Ge24 2.42, Ge28 2.43, Si11 2.43", "As145": "H148 1.52, H147 1.52, Si11 2.38", "H146": "Ge12 1.54"}, "loewdin_charges_e": {"Si11": 0.16, "Ge12": 0.1, "As145": 0.03, "H146": -0.01, "mean of all atoms": 0.03}, "gap_eV": {"r²SCAN+rVV10": 0.8, "HSE06-D3(BJ)": 1.18}, "dipole_e_Å": -0.14}]}, "structures": {"about": "Positions in Å of the reacting groups and the atoms that hold them, with the vacuum along +z. The slab is periodic in its plane, so two bonded atoms may be printed a cell apart. The minima and saddles are r²SCAN+rVV10's.", "the path's start": "Si11 8.55 7.76 15.08; Ge12 10.96 7.77 15.80; Ge23 7.81 5.68 14.16; Ge24 11.48 5.92 14.19; Si27 7.86 9.73 14.02; Ge28 11.46 9.47 14.04; As145 7.30 7.88 17.15; H146 7.71 8.85 18.22; H147 5.84 8.21 17.03; H148 7.23 6.61 17.94", "the saddle": "Si11 8.41 7.75 15.12; Ge12 10.85 7.76 15.59; Ge23 7.79 5.65 14.19; Ge24 11.51 5.86 14.18; Si27 7.84 9.75 14.05; Ge28 11.47 9.54 14.01; As145 8.34 8.00 17.50; H146 10.02 8.18 17.39; H147 7.24 8.71 18.27; H148 8.22 6.61 18.06", "the path's end": "Si11 8.31 7.76 15.30; Ge12 10.74 7.74 15.38; Ge23 7.81 5.71 14.18; Ge24 11.49 5.80 14.13; Si27 7.85 9.70 14.06; Ge28 11.47 9.59 13.98; As145 7.46 7.98 17.52; H146 11.36 7.81 16.78; H147 6.03 7.89 17.00; H148 7.52 6.47 17.73"}, "notes_on_the_results": {"doubts": ["The program warned of the lowest product in HSE06-D3(BJ) (dispersion reference change)."]}, "run_times": ["relaxations with the learned potential PET-MAD and D3(BJ) (144 atoms): 67 s on 8 vCPUs (Intel Xeon).", "r²SCAN+rVV10 relaxation in our DFT code, with the learned potential PET-MAD choosing the steps, 15 runs (144 to 148 atoms): 59 to 535 s each on 16 vCPUs (AMD EPYC, Intel Xeon).", "r²SCAN+rVV10 single point in our DFT code, with a search for lower electronic states, 18 runs (144 to 148 atoms): 186 to 876 s each on 16 vCPUs (AMD EPYC, AMD EPYC 9755, Intel Xeon, Intel Xeon Platinum 8488C).", "search for the step's paths with the learned potential PET-MAD and D3(BJ), 2 runs (148 to 162 atoms): 1,783 to 3,437 s each on 16 vCPUs (AMD EPYC, Intel Xeon).", "r²SCAN+rVV10 relaxation of a molecule in our DFT code, with the learned potential PET-MAD choosing the steps (4 atoms): 14 s on 8 vCPUs (AMD EPYC).", "r²SCAN+rVV10 single point of a molecule in our DFT code, with a search for lower electronic states (4 atoms): 15 s on 8 vCPUs (AMD EPYC).", "r²SCAN+rVV10 search for saddles and their ends in our DFT code, with the learned potential PET-MAD choosing the steps (148 atoms): 1,913 s on 16 vCPUs (AMD EPYC).", "search for the lowest product with the learned potential PET-MAD and D3(BJ) (148 atoms): 359 s on 16 vCPUs (AMD EPYC).", "rev-vdW-DF2 single point in our DFT code, with a search for lower electronic states, 2 runs (144 to 148 atoms): 133 to 206 s each on 16 vCPUs (AMD EPYC, Intel Xeon 6975P-C).", "RPBE single point in our DFT code, with a search for lower electronic states, 2 runs (144 to 148 atoms): 106 to 183 s each on 16 vCPUs (AMD EPYC, AMD EPYC 9755).", "HSE06-D3(BJ) single point in our DFT code, with a search for lower electronic states, 2 runs (144 to 148 atoms): 35 to 38 s each on one H100.", "rev-vdW-DF2 single point of a molecule in our DFT code, with a search for lower electronic states (4 atoms): 11 s on 8 vCPUs (AMD EPYC).", "RPBE single point of a molecule in our DFT code, with a search for lower electronic states (4 atoms): 7 s on 8 vCPUs (AMD EPYC).", "HSE06-D3(BJ) single point of a molecule in our DFT code, with a search for lower electronic states (4 atoms): 12 s on 8 vCPUs (AMD EPYC).", "rev-vdW-DF2 single points on 3 structures in our DFT code, with a search for lower electronic states (148 atoms): 609 s on 16 vCPUs (AMD EPYC).", "RPBE single points on 3 structures in our DFT code, with a search for lower electronic states (148 atoms): 561 s on 16 vCPUs (AMD EPYC).", "HSE06-D3(BJ) single points on 3 structures in our DFT code, with a search for lower electronic states (148 atoms): 97 s on one H100.", "r²SCAN+rVV10 force constants by finite differences in our DFT code, 4 runs (144 to 148 atoms): 637 to 1,796 s each on 16 vCPUs (AMD EPYC, Intel Xeon).", "r²SCAN+rVV10 force constants by finite differences in our DFT code (4 atoms): 38 s on 8 vCPUs (AMD EPYC)."]}